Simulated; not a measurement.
{"formula": "Mg2TeSe", "space_group": "R3m", "property": "band gap under pressure", "method": {"name": "r²SCAN+rVV10, from cells of slightly less and more volume with the shape and atoms relaxed, at 0 K", "program": "dft", "known_error": "In our tests of r²SCAN on nine mostly stiff crystals without moments, the gap's dE/d ln V was on average 1.0 eV from the measured one and its dE/dP 7 meV per GPa, though a soft crystal's error per GPa can be many times that."}, "notes": ["The slopes leave out spin–orbit coupling, which can change them.", "The remaining notes are on the crystal's structure and ground state.", "The gap in r²SCAN+rVV10 is typically 20 to 30% too narrow, by our tests.", "With spin–orbit coupling a gap in r²SCAN+rVV10 is usually too narrow, so it needn't be nearer the real one than the gap without."], "caution": "The crystal's structure or ground state is in some doubt; see the notes after the results.", "values": {"gap_slope_with_pressure_meV_per_GPa": 59.4, "gap_slope_with_log_volume_eV": -2.58, "least_direct_gap_slope_with_log_volume_eV": -2.58, "hydrostatic_bulk_modulus_GPa": 43.5}, "structure": {"cell": {"a": 4.368, "c": 21.47}, "sites": [["Mg", "3a", 0, 0, 0], ["Mg", "3a", 0, 0, 0.4874], ["Te", "3a", 0, 0, 0.617], ["Se", "3a", 0, 0, 0.1196]], "relaxed_in": "r²SCAN+rVV10", "starting_structure": "a calculated one from the Materials Project"}, "ground_state": {"method": "r²SCAN+rVV10", "program": "dft", "energy_above_hull_meV_per_atom": 38, "band_gap_eV": 2.35, "band_gap_with_spin_orbit_eV": 2.09, "magnetic_order": "none"}, "notes_on_the_results": {"notes": ["With 2% less and more volume (steps of 0.02 in ln V), and the shape and atoms relaxed, the pressure changes by +0.90 and −0.83 GPa, which is a bulk modulus of 43.5 GPa. Each 1% of volume changes a by 0.34% and c by 0.32%.", "The r²SCAN+rVV10 gap changes by +52 meV when squeezed and by −52 meV when stretched, so dE/d ln V is −2.58 eV and dE/dP is 59.4 meV per GPa.", "The gap stays direct, so the least direct gap has nearly the same slope.", "The remaining notes are on the crystal's structure and ground state.", "Another structure of this formula, one from Alexandria in space group I-42d, lies 16 meV per atom below the crystal."]}, "run_times": {"this_property": ["r²SCAN+rVV10 relaxation in a fixed cell, 5 runs (4 atoms, 392 k-points): from 12 s (1 step) to 20 s (3 steps) on 4 vCPUs (AMD EPYC), summing to 78 s.", "r²SCAN+rVV10 single point with band energies, 3 runs (4 atoms, 108 k-points, bands at 39 k-points): 9 to 13 s each on 4 vCPUs (AMD EPYC), summing to 34 s.", "Together these used 7.5 vCPU-minutes."]}}